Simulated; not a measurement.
{"formula": "Ca2Au3Al4Si", "space_group": "P-4m2", "property": "Mössbauer parameters", "of": {"nucleus": "197Au"}, "method": {"name": "r²SCAN", "program": "dft", "known_error": "Those of linear gold(I) were 11 to 38% too small, and those of square-planar gold(III) up to 1.9 mm/s off, most of all where the measured one is near zero."}, "notes": ["Spin–orbit coupling is left out, which can move the gradients at and beside Au. In our tests it moved some heavy elements' by next to nothing, and Bi's in Bi₂Se₃ by over half.", "The line was fitted to shifts from −1.47 to +2.45 mm/s, so one outside that range may be further off."], "caution": "Some of these results are doubtful; see the notes after them.", "values": {"sites": {"Au1": {"isomer_shift_mm_per_s": null, "quadrupole_splitting_mm_per_s": -1.74, "Vzz_1e21_V_per_m2": -16.4, "asymmetry": 0, "Vzz_axis": "along c"}, "Au2": {"isomer_shift_mm_per_s": null, "quadrupole_splitting_mm_per_s": -0.57, "Vzz_1e21_V_per_m2": -4.93, "asymmetry": 0.71, "Vzz_axis": "along c (towards a neighbouring Al)"}}}, "structure": {"cell": {"a": 4.277, "c": 10.795}, "sites": [["Ca", "2g", 0, 0.5, 0.248], ["Au", "1a", 0, 0, 0], ["Au", "2g", 0, 0.5, 0.6345], ["Al", "1c", 0.5, 0.5, 0.5], ["Al", "1d", 0, 0, 0.5], ["Al", "2g", 0, 0.5, 0.8653], ["Si", "1b", 0.5, 0.5, 0]], "relaxed_in": "r²SCAN", "starting_structure": "a calculated one from the Alexandria database"}, "ground_state": {"method": "r²SCAN", "program": "dft", "energy_above_hull_meV_per_atom": 60, "magnetic_order": "none"}, "notes_on_the_results": {"notes": ["The parameters are for atoms at rest. Velocities are for the γ ray of 77.3 keV. The splitting has the sign of eQVzz, for the ground level's tabulated quadrupole moment Q of +547 mb (Stone, IAEA, INDC(NDS)-0833, 2021). A site's number counts its element's sites in the structure's order.", "At Au1 the isomer shift comes out as +4.57 mm/s.", "At Au2 the isomer shift comes out as +5.70 mm/s.", "At Au2, a coarser mesh of k-points changes the quadrupole splitting by 0.03 mm/s.", "By Löwdin's projections in the DFT code, Au1's d orbitals hold 9.59 electrons, and dxy + dx²−y² − (dxz + dyz)/2 − dz² is +0.01, with z along the axis of Vzz; Au2's d orbitals hold 9.56 electrons, and dxy + dx²−y² − (dxz + dyz)/2 − dz² is +0.02, with z along the axis of Vzz. These counts move charge from anions to cations, so they compare only between sites with like neighbours, and to about 0.03 electron. A positive imbalance makes Vzz more positive, but uneven p orbitals, which aren't counted, often outweigh it.", "The isomer shift is against a source in Pt, from the density at the nucleus by a straight line that is fitted to the measured shifts of 12 sites. It misses those by nearly a fifth of their range, so the shift isn't given as a value."]}, "run_times": {"this_property": ["r²SCAN single point with electric field gradients (10 atoms, 1,960 k-points): 2.9 min on 4 vCPUs (Intel Xeon).", "r²SCAN single point with electric field gradients on a coarser k-mesh as a check (10 atoms, 968 k-points): 44 s on 4 vCPUs (Intel Xeon).", "r²SCAN single point (10 atoms, 432 k-points): 25 s on 4 vCPUs (AMD EPYC).", "Together these used 16 vCPU-minutes."]}}